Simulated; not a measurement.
{"material": "amorphous In₆₁Zn₂₄W₁₅ oxide", "nominal_atomic_percent": {"In": 23.42, "O": 61.61, "W": 5.76, "Zn": 9.21}, "how_its_cells_were_made": "The learned potential PET-MAD-S 1.6 cooled 6 melts of about 102 atoms (starting temperature 3100 to 3400 K) at 68 to 220 K/ps, with its pressure corrected to DFT's, to 45% of their starting temperature, and then to 300 K in a few ps. VASP, in r²SCAN+rVV10 without spin, then relaxed each glass's atoms and volume at 0 K. Springs kept the hot anions from pairing. So fast a quench leaves more disorder than a real glass has, and the composition may really crystallise or unmix.", "cell": "Number 4 of 6. One cell's values scatter about the glass's.", "atoms_in_the_cell": {"In": 24, "O": 64, "W": 6, "Zn": 10}, "structure": {"method": "A learned potential's quench, last relaxed in r²SCAN+rVV10 by our DFT code.", "cubic_cell_side_angstrom": 11.04, "positions_angstrom": {"In": [[6.51, 8.12, 3.08], [7.91, 6.7, 6.5], [7.02, 10.42, 0.89], [4.94, 6.22, 5.17], [4.67, 0.87, 6.44], [7.12, 0.88, 8.99], [2.7, 3.36, 6.73], [5.7, 2.95, 1.03], [4.05, 6.32, 1.61], [8.97, 2.04, 0.79], [7.25, 3.56, 6.55], [1.28, 1.84, 1.21], [2.72, 4.2, 10.5], [8.84, 7.55, 0.7], [1.44, 0.61, 4.66], [2.84, 6.67, 8.35], [4.03, 1.2, 10.0], [3.51, 3.23, 3.51], [6.7, 1.38, 3.82], [10.71, 5.29, 6.96], [8.19, 4.42, 9.63], [10.66, 8.81, 5.18], [1.94, 10.46, 8.17], [0.26, 7.66, 9.76]], "O": [[2.32, 5.7, 2.8], [5.86, 1.01, 0.09], [5.78, 7.0, 0.56], [8.12, 6.41, 10.24], [10.71, 6.54, 0.41], [4.49, 7.62, 9.36], [7.19, 2.9, 8.58], [6.75, 3.61, 3.08], [4.86, 1.72, 2.8], [8.78, 4.9, 7.6], [8.43, 0.38, 10.54], [0.71, 9.39, 0.37], [9.91, 7.19, 6.23], [9.97, 1.88, 7.47], [2.5, 6.18, 0.08], [2.99, 10.57, 10.0], [10.56, 1.35, 4.61], [3.17, 8.52, 1.43], [3.45, 4.67, 5.06], [6.3, 5.38, 6.4], [7.09, 7.74, 8.12], [6.93, 7.98, 5.13], [3.56, 7.21, 6.49], [7.65, 3.6, 0.49], [8.2, 8.93, 2.01], [6.09, 5.43, 9.25], [3.6, 9.95, 6.74], [1.14, 9.99, 6.14], [2.38, 0.06, 1.73], [8.15, 6.07, 2.19], [4.57, 3.18, 10.23], [7.85, 2.04, 5.38], [0.95, 4.13, 0.98], [5.87, 10.97, 5.06], [1.95, 1.52, 7.76], [9.06, 10.13, 4.93], [1.96, 8.49, 8.99], [4.04, 4.12, 1.62], [0.33, 9.97, 3.3], [3.09, 1.78, 5.26], [5.46, 6.31, 3.17], [9.51, 3.24, 2.62], [0.75, 6.23, 8.42], [1.93, 2.26, 10.34], [6.9, 8.95, 10.33], [0.24, 0.29, 9.18], [4.31, 8.28, 4.39], [1.59, 2.44, 3.16], [9.64, 8.81, 10.01], [2.8, 10.11, 4.04], [3.29, 4.66, 8.39], [10.1, 2.86, 10.03], [0.83, 3.68, 8.0], [10.63, 5.41, 3.01], [4.98, 2.94, 6.79], [1.49, 7.69, 5.04], [8.0, 0.78, 2.33], [7.99, 10.64, 7.5], [0.74, 4.38, 5.43], [0.89, 7.69, 2.34], [5.62, 9.81, 2.28], [8.52, 4.91, 4.79], [5.19, 0.54, 8.39], [10.56, 0.79, 1.25]], "W": [[8.3, 4.54, 3.08], [2.99, 8.8, 5.45], [6.24, 7.17, 9.81], [0.76, 5.77, 1.76], [1.56, 9.36, 1.92], [0.16, 2.13, 8.71]], "Zn": [[8.22, 9.21, 8.77], [9.21, 0.76, 6.05], [4.16, 10.88, 2.76], [1.83, 5.81, 4.7], [3.39, 8.81, 10.49], [7.24, 9.79, 5.81], [9.68, 0.08, 3.18], [10.99, 3.19, 4.07], [5.18, 3.88, 8.49], [10.26, 10.6, 10.67]]}}, "density": {"method": "The volume that VASP's r²SCAN+rVV10 gave after the learned potential's quench.", "known_error": "It was 4% from the measured density (root mean square) in 45 oxide glasses and dense films.", "g_per_cm3": 6.83}, "thermal_conductivity": {"method": "Calculated by the harmonic theory of Allen and Feldman, in r²SCAN+rVV10 without spin, by our plane-wave PAW DFT code. That relaxed the cell's atoms again at its volume, to 0.003 eV/Å, and found its force constants by perturbation theory, at 500 eV and Γ. They were interpolated to 4×4×4 wavevectors, with the long-ranged forces of the Born charges. A mode's diffusivity sums its couplings to the others by the heat flux, and we gave that sum's delta function a Gaussian's standard deviation of 0.94 meV, which is four spacings of the lower half of the modes. The modes have Bose–Einstein statistics, and the structure is frozen at every temperature. Anharmonicity, the long free paths of sound waves, any electrons' heat and a film's interfaces are left out.", "known_error": "It usually reads low, and it failed its check on films. For about 55 bulk oxide glasses at room temperature, it gave a median 0.8 of the measured value, and 0.65 to 1.1 for eight in ten. About a quarter of those were measured as diffusivities, which we multiplied by our own heat capacities. For 19 oxide and nitride films the median was 0.8 too, but that range was 0.5 to 1.6, and it predicted the changes between one laboratory's films no better than assuming none. In–Zn and In–Ga–Zn oxides read 0.45 to 0.75, and no oxide of Hf or Zr could be checked. Other temperatures are nearly unchecked, and the cold values can be much lower still, as Si₃N₄'s was at 100 K.", "at_300_k_w_per_m_k": 0.747, "along_x_y_and_z_at_300_k_w_per_m_k": [0.719, 0.816, 0.706], "by_temperature_w_per_m_k": {"100 K": 0.439, "150 K": 0.565, "200 K": 0.65, "250 K": 0.707, "300 K": 0.747, "400 K": 0.796, "500 K": 0.822, "600 K": 0.838}}, "dielectric_response": {"method": "Perturbation theory in r²SCAN+rVV10 by our DFT code, on a shifted 2×2×2 mesh, with the ions' part from the harmonic modes at Γ. One soft mode can dominate that part in a cell.", "known_error": "These weren't themselves checked against measurements. In 356 oxide cells both constants were a median 2% above those of a method in VASP, whose static constant erred by about 25% against measured oxides. That one was 1.6 to 1.8 times too high for five of nine films with much La or Zr, and only 0.4 to 0.6 of the four highest measured constants, those of Nb₂O₅, SrTa₂O₆, LaLuO₃ and a bismuth borate.", "electronic_dielectric_constant": 4.49, "static_dielectric_constant": 19.2, "mean_born_charges_e": {"In": 3.34, "O": -2.18, "W": 6.07, "Zn": 2.27}}, "notes_on_the_results": {"remarks": ["1 of the 6 melts showed Bragg peaks at first, and ended amorphous only when cooled again, faster."]}, "run_times": ["r²SCAN+rVV10 relaxation, perturbation theory with a field and Allen–Feldman sums in our DFT code (104 atoms): 637 s on 16 vCPUs (AMD EPYC)."]}